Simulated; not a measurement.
{"step": "Si–H → bare Si + H on a nearby anion, in a cell of charge +1", "site": "a dangling bond on Si, backed by three O", "place": "2.6 Å into the amorphous SiO₂ from interface 1, Si(001) under SiO₂", "stack": "SiO₂ on Si(001) (model 2)", "series": ["H that leaves one passivated site, to end on a nearby anion (at H141, a dangling bond on Si, backed by three O) in a stack of SiO₂ on Si(001) (model 2), by the charge", "the step X–H → bare X + H on a nearby anion, in a cell of charge +1 (X is the site's own atom), at the dangling bonds in a stack of SiO₂ on Si(001) (model 2)"], "model": "The clean cell has 257 atoms and is 12.2 × 12.2 Å in the plane. It repeats 18 Å of Si and 12 Å of amorphous SiO₂, with no vacuum. In the plane the Si has r²SCAN's lattice constant (a = 5.444 Å). The film is one small, fully bonded network of about 2.2 g/cm³, which stands in for the glass. The channel's atoms with one, two and three bonds to O number 5, 4 and 3 at interface 1, and 3, 4 and 5 at interface 2. The cell is one of 48 networks that were annealed by switching bonds under a model of springs, with six H atoms on chosen sorts of site. The learned potential PET-MAD relaxed the lowest, and r²SCAN chose among eight for a low energy, a clean gap, a small field in the channel and a usual density. The cell was aged until 47 anneals and pushes with PET-MAD proposed nothing that r²SCAN put 0.01 eV lower. r²SCAN then relaxed its atoms and its period. A real interface has many local structures, and this is only one.", "method": "Plane-wave PAW DFT in our DFT code, with waves that fade out about a cutoff of 510 eV and end at 561, the one k-point (¼, ¼, ¼) and 0.01 eV of Gaussian smearing. A model of springs sketched routes for this step, with its possible partners and the sides from which they meet. A learned potential followed those, and proposed 4 routes. The meta-GGA r²SCAN took a single point at each one's top, and relaxed the ends of each, with all atoms free in a fixed lattice. It ran a climbing-image nudged elastic band of five inner images on 1 of them. The screened hybrid HSE06 then relaxed that route's ends and band again. The values in the double range-separated hybrid HISS are single points on HSE06's structures. A charge's periodic images are removed by this study's own solution of Komsa and Pasquarello's model for layered dielectrics. A band edge is the bulk's in the same functional, lined up by the potential in its layer. Every functional's start, top and end were solved with a search for lower electronic states. This is one step at one site of one model, and another mechanism can be lower. The energies have no vibrations, tunnelling or temperature.", "known_errors": "Against 10 measured activation energies of H₂'s reaction with dangling bonds and of the H's loss, with zero-point terms, HSE06 was 0.35 eV off on average (16% of their size). That missed our marks, but beat predicting no change between like cases. The others' mean misses were: HISS 0.36 eV (17%), r²SCAN 0.39 eV (18%). At the Si and Ge of a channel, its barriers counted from H₂ in the gas were on average 0.33 eV too low (21%), and its energies to free an H atom 0.48 eV too high (18%). Some of the measured barriers count from H₂ dissolved in the oxide, which could move that first error by 0.1 eV (6%) either way. Those are all in Si, SiGe, SiC or SiO₂, and no other material's, passivant's or step's energy was checked. This stack's HSE06 barrier for holes from Si into amorphous SiO₂, as a mean over its interfaces, is 0.73 eV (16%) under the median of 4 laboratories' measurements. This stack's HSE06 barrier for electrons from the valence edge of Si into amorphous SiO₂, as a mean over its interfaces, is 0.51 eV (12%) under the median of 2 laboratories' measurements. In 162 cases drawn at random, a wider search from another seed found a top over 0.1 eV lower in r²SCAN for 11, by up to 1.05 eV (65% of its barrier). In 124 cases, VASP's r²SCAN barrier on the same structures differed by 0.01 eV on average (0.9%).", "notes": ["In r²SCAN another route's end, with the products placed otherwise, lies 0.38 eV under this one's, so the barrier from there is that much higher.", "In HSE06, HISS and r²SCAN the start has a hole in the stack's own bands, or on atoms further from the site. Its energy then may depend on this thin cell, so no barrier or reaction energy uses it."], "conventions": "The reaction energy is the end's less the start's. Each is this route's own local minimum, with the reactants or the products side by side, and their lowest form can lie well under it. Atoms keep their numbers in the clean stack, but for added ones and the site's own H, which follow those, and z runs across the layers. Each near atom is given in one periodic image, so a bond may cross the cell's edge. An IAO charge is an atom's charge in our DFT code's intrinsic atomic orbitals. This thin cell's gap is wider than the bulk's, so it can hold a carrier on atoms that it would leave in a thick layer.", "bonds_in_HSE06": {"broken": ["Si140–H258"], "formed": ["O204–H258"]}, "reverse_barrier_eV": {"HSE06": 0.66, "HISS": 0.99, "r²SCAN": 0.42}, "eV over the neutral passivated site alone and a hole at the valence edge of Si": {"top": {"HSE06": 3.67, "HISS": 3.95, "r²SCAN": 3.7}, "end": {"HSE06": 3.01, "HISS": 2.96, "r²SCAN": 3.28}}, "paths": {"HSE06": {"distance_along_it_angstrom": [0.0, 1.07, 2.01, 2.49, 3.28, 3.85, 4.46], "uncorrected_energy_eV": [0.0, 0.3, 3.22, 2.78, 2.65, 2.53, 2.47], "lengths_angstrom": {"Si140–H258": [1.46, 1.48, 2.28, 2.78, 3.32, 3.77, 4.06], "O204–H258": [2.89, 2.27, 1.12, 0.99, 0.98, 0.99, 1.01]}}, "r²SCAN": {"distance_along_it_angstrom": [0.0, 1.0, 1.25, 1.95, 2.67, 4.11, 4.22], "uncorrected_energy_eV": [0.0, 0.38, 0.98, 3.21, 2.94, 2.71, 2.71], "lengths_angstrom": {"Si140–H258": [1.46, 1.51, 1.65, 2.39, 3.01, 4.03, 4.03], "O204–H258": [2.83, 2.18, 1.9, 1.08, 0.99, 1.01, 1.01]}}}, "hydrogen's_vibrations_in_r²SCAN": {"moving_atoms_with_all_others_held": ["H258"], "harmonic_modes_per_cm": {"start": [819, 833, 2291], "top": [630, 1112, 1410], "end": [734, 1387, 2785]}, "note": "The top's unstable mode needs atoms that are held here, so it isn't among these, and the top's zero-point term keeps a mode too many.", "zero_point_energy_to_add_eV": {"barrier": {"H": -0.049, "D": -0.035}, "reverse_barrier": {"H": -0.109, "D": -0.077}, "reaction_energy": {"H": 0.06, "D": 0.042}}}, "rates": {"about": "Estimates as (kT/h) exp(−barrier/kT), with any zero-point term above, and with no entropy or tunnelling. They are for atoms that already lie as at that end, so the supply of a reactant isn't in them. A barrier under 0.15 eV has none, nor has a path with no top between its ends, or an end that is held or that lies over a dip. The isotope ratio is from the harmonic partition functions of the modes above. An error of 0.1 eV is a factor of 18 at 125 °C, and of 6 at 400 °C.", "reverse at 125 °C": {"log10_per_second": {"HSE06": 5.9, "HISS": 1.8, "r²SCAN": 9.0}, "spread_in_decades": 7.2, "rate_over_that_with_D_for_every_moving_H": 2.4}, "reverse at 400 °C": {"log10_per_second": {"HSE06": 9.0, "HISS": 6.6, "r²SCAN": 10.8}, "spread_in_decades": 4.2, "rate_over_that_with_D_for_every_moving_H": 1.5}}, "electrons_in_HSE06": {"gap of Si, eV": 1.13, "start": {"iao_charges": {"H258": -0.17, "Si140": 1.57, "O204": -0.93}, "hirshfeld_spins": {"Si50": 0.01, "Si94": 0.01, "Si114": 0.01, "Si21": 0.01}}, "top": {"iao_charges": {"H258": 0.27, "Si140": 1.23, "O204": -0.78}, "hirshfeld_spins": {"Si140": 0.24, "H258": 0.06, "O224": 0.04, "O204": 0.04}, "localised orbitals over the valence edge of Si": [{"eV": -0.52, "spin": "down", "filling": 0.99, "largest_shares": {"Si140": 0.17, "H258": 0.14, "O224": 0.04, "O204": 0.03}}, {"eV": -0.49, "spin": "down", "filling": 0.01, "largest_shares": {"Si140": 0.16, "H258": 0.13, "O224": 0.04, "O204": 0.03}}]}, "end": {"iao_charges": {"H258": 0.41, "Si140": 1.37, "O204": -0.76}, "hirshfeld_spins": {"Si140": 0.68}, "localised orbitals over the valence edge of Si": [{"eV": -1.55, "spin": "up", "filling": 1.0, "largest_shares": {"Si140": 0.27, "O224": 0.04, "O244": 0.04}}, {"eV": 1.62, "spin": "down", "filling": 0.0, "largest_shares": {"Si140": 0.24}}]}}, "ends_in_HSE06": {"start": [{"atom": "H258", "bonds_angstrom": {"Si140": 1.463}}, {"atom": "Si140", "bonds_angstrom": {"H258": 1.463, "O244": 1.61, "O224": 1.614, "O200": 1.621}, "bond_angles_degrees": [106.7, 107.3, 109.1, 110.0, 111.0, 112.7]}, {"atom": "O204", "bonds_angstrom": {"Si176": 1.623, "Si167": 1.626}, "bond_angles_degrees": [148.7]}], "end": [{"atom": "H258", "bonds_angstrom": {"O204": 1.005}}, {"atom": "Si140", "bonds_angstrom": {"O244": 1.61, "O224": 1.619, "O200": 1.622}, "bond_angles_degrees": [106.5, 108.3, 111.9]}, {"atom": "O204", "bonds_angstrom": {"H258": 1.005, "Si176": 1.76, "Si167": 1.774}, "bond_angles_degrees": [105.4, 116.4, 138.1]}]}, "near_atoms_in_HSE06_angstrom": {"start": {"H258": [0.2, -0.83, -0.94], "O204": [-0.41, 0.7, 1.43], "Si140": [0.38, -0.7, -2.39], "Si167": [-1.63, 1.47, 0.68], "Si176": [1.09, 0.74, 2.05], "O194": [1.91, -0.64, 1.82], "O210": [-1.15, 2.25, -0.67], "O192": [-2.76, 0.39, 0.33], "O245": [-2.02, -1.96, 1.21], "O224": [0.17, 0.81, -2.91], "O230": [1.8, 2.01, 1.35], "O250": [0.47, -2.72, 1.39], "O200": [1.9, -1.11, -2.77], "Si150": [-3.14, -1.17, 0.36], "O244": [-0.68, -1.64, -3.17], "Si130": [1.98, -2.25, 1.63], "O182": [-2.28, 2.57, 1.66], "Si158": [-1.02, -2.96, 1.95], "O186": [1.02, 1.04, 3.63], "Si161": [1.17, 2.04, -3.18], "O189": [2.59, 1.72, -2.5], "Si146": [-1.73, -1.72, -4.39], "Si157": [2.76, -1.69, -4.02]}, "top, those over 0.1 Å from the start": {"H258": [0.0, 0.0, 0.0], "O204": [-0.24, 0.55, 0.94], "Si140": [0.32, -0.57, -2.19], "Si167": [-1.66, 1.5, 0.52], "Si176": [1.18, 0.67, 1.97], "O194": [1.99, -0.69, 1.76], "O210": [-1.25, 2.32, -0.79], "O200": [1.84, -1.05, -2.63], "O244": [-0.73, -1.54, -2.99], "O182": [-2.09, 2.51, 1.67], "O186": [0.81, 0.88, 3.52], "Si146": [-1.7, -1.66, -4.29], "Si157": [2.66, -1.64, -3.9]}, "end, those over 0.1 Å from the start": {"H258": [-0.92, -0.4, 1.42], "O204": [-0.53, 0.53, 1.41], "Si167": [-1.73, 1.54, 0.59], "O245": [-1.86, -1.75, 1.25], "O230": [1.54, 2.0, 1.3]}}, "run_times": ["r²SCAN relaxation in our DFT code (257 atoms): 65 s on 16 vCPUs (AMD EPYC).", "r²SCAN single point with a search for lower states in our DFT code, 4 runs (257 atoms): 113 to 785 s each on 16 vCPUs (AMD EPYC, Intel Xeon).", "sketches of the reaction's routes from a model of springs: 3 s on 2 vCPUs (Intel Xeon).", "searches for saddles and their ends with a learned potential, and not DFT (257 atoms): 36 s on one shared H100.", "r²SCAN single point in our DFT code, 4 runs (257 atoms): 85 to 178 s each on 16 vCPUs (AMD EPYC).", "r²SCAN relaxation of a reaction's end in our DFT code, 8 runs (257 atoms): 197 to 1,973 s each on 16 vCPUs (AMD EPYC, Intel Xeon, Intel Xeon 6975P-C, Intel Xeon Platinum 8488C).", "r²SCAN elastic band in our DFT code (257 atoms): 3,772 s on 32 vCPUs (Intel Xeon).", "HSE06 relaxation in our DFT code (257 atoms): 22 s on one H200.", "HSE06 single point with a search for lower states in our DFT code (257 atoms): 37 s on one H200.", "HSE06 relaxation of a reaction's end in our DFT code, 2 runs (257 atoms): 631 to 724 s each on 16 vCPUs (AMD EPYC).", "HSE06 elastic band in our DFT code (257 atoms): 10,414 s on 32 vCPUs (AMD EPYC).", "HSE06 single point with a search for lower states in our DFT code, 3 runs (257 atoms): 38 to 60 s each on one H100.", "HISS single point with a search for lower states in our DFT code, 3 runs (257 atoms): 47 to 111 s each on one H100.", "HISS single point with a search for lower states in our DFT code (257 atoms): 46 s on one H200.", "r²SCAN displacements of hydrogen in our DFT code, 3 runs (257 atoms): 672 to 944 s each on 16 vCPUs (AMD EPYC, Intel Xeon)."]}